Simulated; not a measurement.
{"formula": "In(SeO4)F", "space_group": "C2/m", "property": "infrared spectrum", "method": {"name": "r²SCAN, from the harmonic vibrations at Γ and the Born charges", "program": "dft", "known_error": "In our tests of r²SCAN on 200 measured infrared and Raman lines of 41 crystals, half of the frequencies were within 1.6% and nine in ten within 7%, soft ones worst, but no intensity was compared with a measurement."}, "notes": ["By symmetry, the optical modes are 13Ag + 8Bg, seen in Raman spectra alone; and 7Au + 11Bu, seen in infrared spectra alone.", "Only a few kinds of bond are examined in naming a mode's motion, so it may also stretch others.", "The lines are at their harmonic, transverse frequencies, and a negative one is imaginary. Stability away from Γ wasn't calculated. Intensities are areas, averaged over directions and for a mole of the formula as it's written. A relative one has the largest as 100, and is null where symmetry forbids the line. Brackets give the direction of the field that is absorbed. Only the main shares of the kinetic energy are given.", "The remaining notes are on the crystal's structure and ground state.", "The gap in r²SCAN is typically 20 to 30% too narrow, by our tests."], "caution": "Some of these results are doubtful; see the notes after them.", "structure": {"cell": {"a": 8.414, "b": 6.833, "c": 8.265, "beta": 117.86}, "sites": [["In", "4i", 0.0435, 0, 0.2182], ["Se", "4i", 0.3393, 0, 0.6801], ["O", "4i", 0.1443, 0, 0.6779], ["O", "4i", 0.2962, 0, 0.463], ["O", "8j", 0.0366, 0.3115, 0.2135], ["F", "4i", 0.169, 0, 0.0505]], "relaxed_in": "r²SCAN", "starting_structure": "a calculated one from the Alexandria database"}, "values": {"infrared_active_lines": 18, "strongest_line_cm-1": null, "as_calculated_for_the_unstable_structure": {"strongest_line_cm-1": 900, "its_intensity_km_per_mol": 896, "total_intensity_km_per_mol": 3232, "highest_polar_longitudinal_frequency_cm-1": 986, "lines": [{"frequency_cm-1": -88, "symmetry": "Bg", "relative_intensity": null, "raman_active": true, "kinetic_energy": "O 92%", "motion": "turns SeO₄ groups"}, {"frequency_cm-1": -58, "symmetry": "Au (∥ b)", "relative_intensity": 0, "raman_active": false, "kinetic_energy": "O 92%", "motion": "turns SeO₄ groups"}, {"frequency_cm-1": 59, "symmetry": "Bg", "relative_intensity": null, "raman_active": true, "kinetic_energy": "O 77%, Se 15%", "motion": "turns SeO₄ groups"}, {"frequency_cm-1": 61, "symmetry": "Ag", "relative_intensity": null, "raman_active": true, "kinetic_energy": "Se 34%, In 33%, O 30%", "motion": "shifts SeO₄ groups"}, {"frequency_cm-1": 74, "symmetry": "Bg", "relative_intensity": null, "raman_active": true, "kinetic_energy": "In 62%, Se 20%, O 17%"}, {"frequency_cm-1": 82, "symmetry": "Bu (⊥ b)", "relative_intensity": 3, "raman_active": false, "kinetic_energy": "O 74%, In 16%", "motion": "turns SeO₄ groups"}, {"frequency_cm-1": 134, "symmetry": "Ag", "relative_intensity": null, "raman_active": true, "kinetic_energy": "In 37%, O 35%, Se 26%"}, {"frequency_cm-1": 140, "symmetry": "Bg", "relative_intensity": null, "raman_active": true, "kinetic_energy": "F 89%"}, {"frequency_cm-1": 146, "symmetry": "Ag", "relative_intensity": null, "raman_active": true, "kinetic_energy": "O 37%, Se 35%, In 23%", "motion": "shifts SeO₄ groups"}, {"frequency_cm-1": 146, "symmetry": "Au (∥ b)", "relative_intensity": 11, "raman_active": false, "kinetic_energy": "O 70%, In 25%"}, {"frequency_cm-1": 155, "symmetry": "Bu (⊥ b)", "relative_intensity": 10, "raman_active": false, "kinetic_energy": "In 47%, O 28%, Se 21%"}, {"frequency_cm-1": 175, "symmetry": "Ag", "relative_intensity": null, "raman_active": true, "kinetic_energy": "In 53%, O 39%"}, {"frequency_cm-1": 181, "symmetry": "Au (∥ b)", "relative_intensity": 7, "raman_active": false, "kinetic_energy": "F 85%"}, {"frequency_cm-1": 223, "symmetry": "Bu (⊥ b)", "relative_intensity": 3, "raman_active": false, "kinetic_energy": "O 45%, In 23%, Se 22%"}, {"frequency_cm-1": 254, "symmetry": "Ag", "relative_intensity": null, "raman_active": true, "kinetic_energy": "O 46%, In 32%, Se 17%"}, {"frequency_cm-1": 279, "symmetry": "Bg", "relative_intensity": null, "raman_active": true, "kinetic_energy": "O 97%", "motion": "bends SeO₄ groups"}, {"frequency_cm-1": 282, "symmetry": "Au (∥ b)", "relative_intensity": 3, "raman_active": false, "kinetic_energy": "O 97%", "motion": "bends SeO₄ groups"}, {"frequency_cm-1": 320, "symmetry": "Au (∥ b)", "relative_intensity": 20, "raman_active": false, "kinetic_energy": "O 84%"}, {"frequency_cm-1": 321, "symmetry": "Bg", "relative_intensity": null, "raman_active": true, "kinetic_energy": "O 55%, In 27%, Se 17%", "motion": "stretches In–O"}, {"frequency_cm-1": 322, "symmetry": "Bu (⊥ b)", "relative_intensity": 11, "raman_active": false, "kinetic_energy": "O 80%, Se 15%", "motion": "bends SeO₄ groups"}, {"frequency_cm-1": 341, "symmetry": "Au (∥ b)", "relative_intensity": 1, "raman_active": false, "kinetic_energy": "O 44%, Se 43%", "motion": "bends SeO₄ groups"}, {"frequency_cm-1": 343, "symmetry": "Ag", "relative_intensity": null, "raman_active": true, "kinetic_energy": "O 85%", "motion": "bends SeO₄ groups"}, {"frequency_cm-1": 365, "symmetry": "Bu (⊥ b)", "relative_intensity": 15, "raman_active": false, "kinetic_energy": "F 77%", "motion": "stretches In–F"}, {"frequency_cm-1": 368, "symmetry": "Ag", "relative_intensity": null, "raman_active": true, "kinetic_energy": "F 86%", "motion": "stretches In–F"}, {"frequency_cm-1": 370, "symmetry": "Bg", "relative_intensity": null, "raman_active": true, "kinetic_energy": "O 73%, Se 25%", "motion": "bends SeO₄ groups"}, {"frequency_cm-1": 429, "symmetry": "Bu (⊥ b)", "relative_intensity": 24, "raman_active": false, "kinetic_energy": "F 51%, O 37%", "motion": "stretches In–F"}, {"frequency_cm-1": 436, "symmetry": "Ag", "relative_intensity": null, "raman_active": true, "kinetic_energy": "O 46%, F 43%"}, {"frequency_cm-1": 439, "symmetry": "Bu (⊥ b)", "relative_intensity": 7, "raman_active": false, "kinetic_energy": "O 46%, F 38%", "motion": "stretches In–F"}, {"frequency_cm-1": 456, "symmetry": "Ag", "relative_intensity": null, "raman_active": true, "kinetic_energy": "O 45%, F 38%"}, {"frequency_cm-1": 458, "symmetry": "Bu (⊥ b)", "relative_intensity": 13, "raman_active": false, "kinetic_energy": "O 72%, Se 26%", "motion": "bends SeO₄ groups"}, {"frequency_cm-1": 476, "symmetry": "Ag", "relative_intensity": null, "raman_active": true, "kinetic_energy": "O 66%, Se 18%", "motion": "bends SeO₄ groups"}, {"frequency_cm-1": 835, "symmetry": "Ag", "relative_intensity": null, "raman_active": true, "kinetic_energy": "O 83%, Se 17%", "motion": "stretches Se–O antisymmetrically"}, {"frequency_cm-1": 867, "symmetry": "Bu (⊥ b)", "relative_intensity": 31, "raman_active": false, "kinetic_energy": "O 89%", "motion": "stretches Se–O"}, {"frequency_cm-1": 897, "symmetry": "Bg", "relative_intensity": null, "raman_active": true, "kinetic_energy": "O 81%, Se 19%", "motion": "stretches Se–O antisymmetrically"}, {"frequency_cm-1": 900, "symmetry": "Au (∥ b)", "relative_intensity": 100, "raman_active": false, "kinetic_energy": "O 81%, Se 19%", "motion": "stretches Se–O antisymmetrically"}, {"frequency_cm-1": 904, "symmetry": "Bu (⊥ b)", "relative_intensity": 80, "raman_active": false, "kinetic_energy": "O 82%, Se 18%", "motion": "stretches Se–O antisymmetrically"}, {"frequency_cm-1": 911, "symmetry": "Ag", "relative_intensity": null, "raman_active": true, "kinetic_energy": "O 83%, Se 17%", "motion": "stretches Se–O antisymmetrically"}, {"frequency_cm-1": 937, "symmetry": "Ag", "relative_intensity": null, "raman_active": true, "kinetic_energy": "O 97%", "motion": "stretches Se–O"}, {"frequency_cm-1": 945, "symmetry": "Bu (⊥ b)", "relative_intensity": 23, "raman_active": false, "kinetic_energy": "O 93%", "motion": "stretches Se–O"}]}}, "ground_state": {"method": "r²SCAN", "program": "dft", "energy_above_hull_meV_per_atom": 32, "magnetic_order": "none"}, "notes_on_the_results": {"notes": ["The second strongest line, at 904 cm⁻¹, is 80% as strong as the strongest, so a small error could make them change places. No line or strength counts as a value, since the structure is unstable.", "The Born charges, as means over directions and each element's atoms, are 3.60 for In, 3.57 for Se, −1.50 for O and −1.17 for F. A line's dipole needn't follow from the mean Born charges, since their principal values run from −2.91 to −0.83 for O and from −1.78 to −0.80 for F.", "An imaginary frequency means that in r²SCAN the crystal would distort along that vibration. Moving the atoms along the vibration at 88i cm⁻¹ would lower the space group to P-1."]}, "run_times": {"this_property": ["r²SCAN DFPT Γ-point phonons, permittivity and Born charges with their ground state (14 atoms, 50 k-points, further k-points of its own for the field's response): 40 s on 16 vCPUs (Intel Xeon)."]}}